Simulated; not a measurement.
{"formula": "PdAu2Sn3", "space_group": "R-3c", "property": "electric field gradients and quadrupole couplings", "method": {"name": "r²SCAN", "program": "our DFT code", "known_error": "These runs use's own PAW data, which differ from the ground state's."}, "notes": ["The gradients are for atoms at rest. Vzz is the tensor's principal value of largest size. A coupling is the size of eQVzz/h, for the isotope's tabulated quadrupole moment Q (Stone, IAEA, INDC(NDS)-0833, 2021).", "Spin–orbit coupling is left out, which can move the gradients at and beside Au and Sn. In our tests it moved some heavy elements' by next to nothing, and Bi's in Bi₂Se₃ by over half."], "caution": "Some of these results are doubtful; see the notes after them.", "structure": {"cell": {"a": 7.336, "c": 16.865}, "sites": [["Pd", "6b", 0, 0, 0], ["Au", "12c", 0, 0, 0.1676], ["Sn", "18e", 0.3435, 0, 0.25]], "relaxed_in": "r²SCAN", "starting_structure": "a calculated one from the Alexandria database"}, "values": {"sites": {"Pd": {"Vzz_1e21_V_per_m2": -4.56, "asymmetry": 0.0, "isotope": "105Pd", "quadrupole_coupling_size_MHz": 72.8, "highest_NQR_line_MHz": 21.9}, "Au": {"Vzz_1e21_V_per_m2": -15.3, "asymmetry": 0.0, "Vzz_axis": "along c (along its bonds to Au and Pd)", "isotope": "197Au", "quadrupole_coupling_size_MHz": 202, "highest_NQR_line_MHz": 101}, "Sn": {"Vzz_1e21_V_per_m2": -5.74, "asymmetry": 0.07}}}, "ground_state": {"method": "r²SCAN", "program": "our DFT code", "energy_above_hull_meV_per_atom": 8, "magnetic_order": "none"}, "notes_on_the_results": {"notes": ["By Löwdin's projections in our DFT code, Au's d orbitals hold 9.61 electrons, and dxy + dx²−y² − (dxz + dyz)/2 − dz² is −0.01, with z along the axis of Vzz. These counts move charge from anions to cations, so they compare only between sites with like neighbours, and to about 0.03 electron. A positive imbalance makes Vzz more positive, but uneven p orbitals, which aren't counted, often outweigh it.", "The gradient at Pd is what is left of large parts that cancel. In our repeats of gradients over 0.3 × 10²¹ V/m² that passed our other checks, our DFT code's and VASP's sizes differed by over a quarter at 3 of 36 sites of Pd.", "The gradient at Au is less sure than the known error says. Those of linear gold(I) were 11 to 38% too small, and those of square-planar gold(III) up to 1.9 mm/s off, most of all where the measured one is near zero.", "At Pd and Sn, a coarser mesh of k-points may change the gradient by up to a quarter, or by 0.04 × 10²¹ V/m² where it is small."]}, "run_times": {"this_property": ["Our DFT code, r²SCAN single point with electric field gradients (12 atoms, 9×9×9 k-mesh): 1.7 min on 4 vCPUs (Intel Xeon).", "Our DFT code, r²SCAN single point with electric field gradients on a coarser k-mesh as a check (12 atoms, 7×7×7 k-mesh): 32 s on 4 vCPUs (Intel Xeon).", "Our DFT code, r²SCAN single point (12 atoms, 7×7×7 k-mesh): 33 s on 4 vCPUs (AMD EPYC).", "Together these used 11 vCPU-minutes."]}}